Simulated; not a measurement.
{"material": "amorphous Y₃Al₅O₁₂", "nominal_atomic_percent": {"Al": 25.0, "O": 60.0, "Y": 15.0}, "how_its_cells_were_made": "The learned potential PET-MAD-S 1.6 cooled 6 melts of about 100 atoms (starting temperature 3500 to 4000 K) at 77 to 89 K/ps, with its pressure corrected to DFT's, to 45% of their starting temperature, and then to 300 K in a few ps. VASP, in r²SCAN+rVV10 without spin, then relaxed each glass's atoms and volume at 0 K. Springs kept the hot anions from pairing. So fast a quench leaves more disorder than a real glass has, and the composition may really crystallise or unmix.", "cell": "Number 3 of 6. One cell's values scatter about the glass's.", "atoms_in_the_cell": {"Al": 25, "O": 60, "Y": 15}, "structure": {"method": "A learned potential's quench, last relaxed in r²SCAN+rVV10 by our DFT code.", "cubic_cell_side_angstrom": 10.79, "positions_angstrom": {"Al": [[2.76, 5.95, 3.58], [0.29, 5.26, 9.11], [5.8, 3.76, 9.76], [3.19, 5.4, 8.47], [10.16, 5.58, 1.27], [6.15, 0.56, 9.13], [6.67, 7.19, 5.62], [7.02, 5.17, 4.08], [9.6, 7.32, 6.76], [4.27, 5.25, 6.18], [9.59, 8.17, 10.78], [10.06, 5.19, 4.12], [1.13, 10.51, 2.68], [6.99, 4.95, 0.96], [8.13, 7.26, 2.39], [5.39, 9.6, 7.29], [4.23, 9.47, 9.85], [6.24, 3.36, 7.19], [3.14, 2.91, 10.45], [1.24, 3.86, 6.48], [0.58, 1.84, 8.14], [6.83, 0.68, 5.99], [4.81, 7.68, 2.14], [3.74, 8.18, 5.2], [0.13, 7.7, 3.85]], "O": [[5.8, 5.43, 10.57], [8.81, 8.77, 1.56], [2.43, 8.94, 6.07], [6.75, 4.51, 8.34], [0.04, 7.04, 0.5], [4.54, 6.2, 7.72], [1.08, 10.75, 7.98], [2.3, 1.79, 9.39], [10.54, 4.31, 2.49], [7.45, 6.98, 4.06], [4.38, 10.66, 8.29], [8.51, 4.45, 4.51], [6.34, 4.63, 2.58], [5.2, 0.04, 10.6], [10.42, 6.71, 5.28], [5.13, 0.23, 5.79], [3.81, 3.93, 9.16], [4.4, 8.46, 0.61], [1.92, 6.1, 9.45], [10.36, 1.41, 9.59], [10.58, 1.23, 4.13], [7.19, 2.37, 6.18], [8.43, 1.79, 2.11], [10.37, 4.56, 10.57], [10.47, 6.6, 8.11], [7.84, 7.21, 6.89], [3.78, 6.22, 2.12], [6.95, 10.58, 7.57], [2.72, 4.22, 3.76], [10.49, 9.32, 9.81], [9.99, 1.35, 6.97], [8.4, 5.89, 1.19], [5.78, 2.21, 8.59], [7.66, 0.36, 10.08], [2.33, 0.49, 3.72], [6.57, 10.42, 2.34], [4.82, 2.85, 0.28], [4.25, 8.63, 3.55], [1.76, 9.52, 1.41], [10.15, 9.01, 6.85], [2.52, 4.97, 6.85], [2.55, 9.01, 9.69], [8.09, 7.94, 9.89], [5.38, 8.34, 6.03], [1.54, 7.05, 3.11], [3.59, 6.46, 5.02], [0.07, 9.44, 3.74], [0.45, 3.77, 8.08], [8.07, 0.26, 4.91], [0.21, 3.96, 5.08], [0.35, 0.94, 1.58], [5.04, 1.99, 2.9], [2.35, 3.18, 1.18], [1.73, 2.13, 6.56], [9.78, 6.66, 2.95], [5.98, 5.52, 5.47], [5.55, 8.65, 8.9], [6.48, 7.47, 1.8], [7.37, 3.4, 0.12], [4.66, 3.5, 6.44]], "Y": [[4.25, 3.86, 2.23], [9.17, 2.4, 5.23], [1.22, 0.03, 10.42], [9.54, 2.57, 0.43], [6.59, 6.66, 8.82], [4.57, 0.09, 3.63], [9.23, 10.56, 8.42], [8.84, 10.69, 2.97], [6.42, 1.56, 1.27], [3.66, 1.81, 7.53], [2.2, 7.55, 0.71], [1.2, 2.7, 3.1], [1.25, 8.47, 8.02], [6.75, 9.2, 0.43], [0.76, 10.75, 5.72]]}}, "density": {"method": "The volume that VASP's r²SCAN+rVV10 gave after the learned potential's quench.", "known_error": "It was 4% from the measured density (root mean square) in 45 oxide glasses and dense films.", "g_per_cm3": 3.92}, "thermal_conductivity": {"method": "Calculated by the harmonic theory of Allen and Feldman, in r²SCAN+rVV10 without spin, by our plane-wave PAW DFT code. That relaxed the cell's atoms again at its volume, to 0.003 eV/Å, and found its force constants by perturbation theory, at 500 eV and Γ. They were interpolated to 4×4×4 wavevectors, with the long-ranged forces of the Born charges. A mode's diffusivity sums its couplings to the others by the heat flux, and we gave that sum's delta function a Gaussian's standard deviation of 1.3 meV, which is four spacings of the lower half of the modes. The modes have Bose–Einstein statistics, and the structure is frozen at every temperature. Anharmonicity, the long free paths of sound waves, any electrons' heat and a film's interfaces are left out.", "known_error": "It usually reads low, and it failed its check on films. For about 55 bulk oxide glasses at room temperature, it gave a median 0.8 of the measured value, and 0.65 to 1.1 for eight in ten. About a quarter of those were measured as diffusivities, which we multiplied by our own heat capacities. For 19 oxide and nitride films the median was 0.8 too, but that range was 0.5 to 1.6, and it predicted the changes between one laboratory's films no better than assuming none. In–Zn and In–Ga–Zn oxides read 0.45 to 0.75, and no oxide of Hf or Zr could be checked. Other temperatures are nearly unchecked, and the cold values can be much lower still, as Si₃N₄'s was at 100 K.", "at_300_k_w_per_m_k": 1.02, "along_x_y_and_z_at_300_k_w_per_m_k": [0.997, 0.977, 1.08], "by_temperature_w_per_m_k": {"100 K": 0.455, "150 K": 0.668, "200 K": 0.823, "250 K": 0.935, "300 K": 1.02, "400 K": 1.12, "500 K": 1.18, "600 K": 1.21}}, "dielectric_response": {"method": "Perturbation theory in r²SCAN+rVV10 by our DFT code, on a shifted 2×2×2 mesh, with the ions' part from the harmonic modes at Γ. One soft mode can dominate that part in a cell.", "known_error": "These weren't themselves checked against measurements. In 356 oxide cells both constants were a median 2% above those of a method in VASP, whose static constant erred by about 25% against measured oxides. That one was 1.6 to 1.8 times too high for five of nine films with much La or Zr, and only 0.4 to 0.6 of the four highest measured constants, those of Nb₂O₅, SrTa₂O₆, LaLuO₃ and a bismuth borate.", "electronic_dielectric_constant": 3.17, "static_dielectric_constant": 10.9, "mean_born_charges_e": {"Al": 2.72, "O": -2.02, "Y": 3.57}}, "run_times": ["r²SCAN+rVV10 relaxation, perturbation theory with a field and Allen–Feldman sums in our DFT code (100 atoms): 501 s on 16 vCPUs (AMD EPYC)."]}